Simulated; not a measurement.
{"formula": "La2NbO5", "space_group": "I4/m", "property": "surface energy and band edges", "of": {"face": "(2 1 1)", "termination": "O (out of 4 O), with 3 O (out of 4 O) at 1.62 Å and Nb at 1.76 Å beneath it as cut"}, "method": {"name": "r²SCAN on a slab, with HSE06 for the band edges that are marked so", "program": "dft", "known_error": "In our tests on ten faces, ionisation energies were on average 0.4 eV off in HSE06 and 0.8 in r²SCAN, and up to 1.1 and 1.7 too low (MgO), and seven faces' affinities 0.3 and 0.4 eV off on average, and up to 0.9 and 1.2; the surface energy is untested."}, "notes": ["The band edges are the crystal's own, and leave out the face's states in the gap.", "The cut isn't flat, but goes round some atoms.", "The cut breaks 18.9 La–O (2.42 to 2.62 Å) bonds per nm², for the two new faces together.", "The slab is bare and stoichiometric. A learned potential (PET-OMat) chose its cut and starting positions, from which r²SCAN relaxed it, with its middle held. A reconstruction may have been missed.", "The remaining notes are on the crystal's structure and ground state.", "The gap in r²SCAN is typically 20 to 30% too narrow, by our tests."], "caution": "Some of these results are doubtful; see the notes after them.", "structure": {"cell": {"a": 8.995, "c": 6.176}, "sites": [["La", "8h", 0.1122, 0.3255, 0], ["Nb", "4e", 0, 0, 0.2749], ["O", "4d", 0, 0.5, 0.25], ["O", "16i", 0.0935, 0.8096, 0.227]], "relaxed_in": "r²SCAN", "starting_structure": "a calculated one from the Open Quantum Materials Database", "slab": {"atoms": 96, "thickness_A": 20.2, "surface_cell": {"a": 7.07, "b": 10.91, "gamma": 73.9}}}, "values": {"surface_energy_J_per_m2": 0.69, "ionisation_energy_eV": 6.54, "electron_affinity_eV": 4.54, "ionisation_energy_hse06_eV": 7.06, "electron_affinity_hse06_eV": 4.58, "gap_at_face_eV": 0.62, "filled_surface_states_above_valence_top_eV": 1.38, "tensile_surface_stress_averaged_over_directions_N_per_m": 0.8, "outer_atoms_move_out_from_slab_middle_A": {"O": 0.3}}, "ground_state": {"method": "r²SCAN", "program": "dft", "energy_above_hull_meV_per_atom": 96, "magnetic_order": "none"}, "notes_on_the_results": {"notes": ["Relaxing moves O atoms by up to 1.6 Å, so the values are of a face that has rearranged, and may no longer end as it was cut."]}, "run_times": {"this_property": ["The learned potential PET-OMat, first guess at the structure, which DFT may not use (16 atoms): 8 s on 4 vCPUs (Intel Xeon).", "The learned potential PET-OMat, screening and relaxations of candidate slabs, 4 runs (at most 128 atoms): from 73 s (1 face) to 13 min (13 faces) on 16 vCPUs, summing to 20 min.", "r²SCAN relaxation in a fixed cell, 7 runs (cell with vacuum): from 26 s (48 atoms, 9 k-points, 8 steps) to 7.3 min (128 atoms, 18 k-points, 9 steps) on 16 vCPUs (AMD EPYC), summing to 17 min.", "r²SCAN single point, 10 runs: from 14 s (48 atoms, 9 k-points, cell with vacuum) to 5.8 min (128 atoms, 32 k-points, cell with vacuum) on 16 vCPUs (AMD EPYC), summing to 14 min.", "r²SCAN single point, 2 runs (16 atoms): 8 s (45 k-points) and 16 s (120 k-points) on 4 vCPUs (AMD EPYC).", "r²SCAN single point with band energies, 3 runs (cell with vacuum): from 63 s (64 atoms, 9 k-points, bands at 20 k-points) to 6.7 min (128 atoms, 32 k-points, bands at 17 k-points) on 16 vCPUs (AMD EPYC), summing to 9.6 min.", "r²SCAN single point with band energies (16 atoms, 45 k-points, bands at 1 k-point): 10 s on 4 vCPUs (AMD EPYC).", "HSE06 single point with band energies (16 atoms, 45 k-points, bands at 3 k-points): 16 s on 16 vCPUs (AMD EPYC).", "HSE06 single point, 3 runs (cell with vacuum): from 58 s (48 atoms, 4 k-points) to 8.8 min (80 atoms, 6 k-points) on 16 vCPUs (AMD EPYC), summing to 13 min.", "Together these used 20 vCPU-hours.", "These runs were for 3 cuts of its faces together."]}}